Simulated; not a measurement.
{"formula": "Li6Tl3In", "space_group": "P2_1/m", "property": "relaxed structure and formation energy", "method": {"name": "r²SCAN", "program": "our DFT code", "known_error": "On alloys and other crystals with few anions or none in our tests, it missed measured formation enthalpies by 0.05 eV per atom and volumes by 1.5% on average. Its competing phases and elements may have used any of our builds. Put on one zero, their energies agreed within 0.13 meV per atom in nine of ten, but about one magnetic run in fifty ended in another state."}, "notes": ["A learned potential took the relaxation's first steps, and DFT finished it. No distortion of lower symmetry was looked for, except any that an order of spins or orbitals brings, so the crystal may be unstable against one.", "The values with spin–orbit coupling rest on a further run, with no atom moved. All the others leave it out. In our tests on six compounds, our DFT code and VASP differed by 0.01 eV per atom on average in the coupling's effect on the formation energy.", "The hull is built from a list of measured and predicted phases of these elements, in the same method. Most of those were relaxed by a learned potential and then loosely by DFT, which in a few left the potential's cell as it was.", "Without spin–orbit coupling, which lowers free atoms of Tl, Pb, Bi and Po, the cohesive energy is too high.", "The states at the Fermi level are averaged over about 0.1 eV.", "A label such as Li1 counts that element's sites, in the structure's order.", "The formation energy is relative to bcc Li, hcp Tl and tetragonal In.", "Our list of phases has no other structure of this formula, so none was compared."], "values": {"formation_energy_eV_per_atom": -0.277, "energy_above_hull_meV_per_atom": 18, "cohesive_energy_eV_per_atom": 2.09, "band_gap_eV": 0.0, "states_at_fermi_level_per_eV_per_atom": 0.3, "unenhanced_sommerfeld_coefficient_mJ_per_K2_per_mol_of_atoms": 0.7, "density_g_per_cm3": 6.59, "volume_Å3_per_atom": 19.4, "magnetic_order": "none", "formation_energy_with_spin_orbit_eV_per_atom": -0.309, "band_gap_with_spin_orbit_eV": 0.0, "states_at_fermi_level_with_spin_orbit_per_eV_per_atom": 0.29, "dimensions_of_bonding": 3, "is_polar": false, "nearest_neighbours_Å": {"Li–Tl": 2.84, "Li–In": 2.9, "Li–Li": 2.91}, "neighbours": {"Li1": "7 Tl at 2.85 to 3.09 Å and 7 Li (1 at 2.97 and 6 at 3.34 to 3.43 Å)", "Li2": "4 Tl (1 at 2.91, 2 at 2.94 and 1 at 2.95 Å), 3 In (2 at 2.91 and 1 at 2.93 Å) and 7 Li at 3.03 to 3.49 Å", "Li3": "8 Li at 2.91 to 3.03 Å, 4 Tl (2 at 3.26, 1 at 3.28 and 1 at 3.38 Å) and 2 In at 3.41 Å", "Li4": "4 Tl (1 at 2.84, 1 at 2.85 and 2 at 2.89 Å), 9 Li at 2.91 to 3.53 Å and 1 In at 2.92 Å", "Li5": "3 In (1 at 2.90 and 2 at 2.99 Å), 4 Tl (2 at 2.93, 1 at 2.97 and 1 at 2.98 Å) and 6 Li (1 at 2.95, 2 at 3.30 and 3 at 3.34 Å)", "Li6": "5 Tl at 2.88 to 2.96 Å, 1 In at 2.92 Å and 8 Li (2 at 2.94 and 6 at 3.36 to 3.41 Å)", "Tl1": "8 Li at 2.85 to 2.96 Å and 5 Tl (2 at 3.44 and 3 at 3.45 Å)", "Tl2": "11 Li at 2.84 to 3.28 Å", "Tl3": "9 Li (8 at 2.89 to 2.97 and 1 at 3.38 Å), 4 Tl (2 at 3.34 and 2 at 3.44 Å) and 1 In at 3.39 Å", "In": "10 Li (8 at 2.90 to 2.99 and 2 at 3.41 Å), 2 In at 3.33 Å and 1 Tl at 3.39 Å"}, "lowest_mixture_of_other_formulas": [{"formula": "Li3Tl2", "space_group": "R-3m", "share_of_atoms": 0.75, "formation_energy_eV_per_atom": -0.269, "structure_is_by_analogy": true}, {"formula": "Li3In2", "space_group": "R-3m", "share_of_atoms": 0.25, "formation_energy_eV_per_atom": -0.374, "structure_is_from": "the Materials Project"}], "energy_above_that_mixture_meV_per_atom": 18}, "structure": {"cell": {"a": 8.323, "b": 4.761, "c": 10.167, "beta": 105.58}, "sites": [["Li", "2e", 0.047, 0.25, 0.401], ["Li", "2e", 0.2478, 0.25, 0.9932], ["Li", "2e", 0.3529, 0.25, 0.3029], ["Li", "2e", 0.4469, 0.25, 0.6091], ["Li", "2e", 0.655, 0.25, 0.2029], ["Li", "2e", 0.8499, 0.25, 0.8006], ["Tl", "2e", 0.1463, 0.25, 0.6922], ["Tl", "2e", 0.7324, 0.25, 0.507], ["Tl", "2e", 0.9579, 0.25, 0.101], ["In", "2e", 0.5566, 0.25, 0.9072]], "relaxed_in": "r²SCAN", "before_relaxation": {"source": "a calculated one from the Alexandria database", "space_group": "P2_1/m", "cell": {"a": 8.362, "b": 4.795, "c": 10.232, "beta": 105.68}, "sites": [["Li", "2e", 0.0467, 0.25, 0.4026], ["Li", "2e", 0.2505, 0.25, 0.9965], ["Li", "2e", 0.3543, 0.25, 0.3036], ["Li", "2e", 0.446, 0.25, 0.61], ["Li", "2e", 0.6527, 0.25, 0.2012], ["Li", "2e", 0.847, 0.25, 0.8001], ["Tl", "2e", 0.1479, 0.25, 0.6956], ["Tl", "2e", 0.7295, 0.25, 0.5063], ["Tl", "2e", 0.959, 0.25, 0.1024], ["In", "2e", 0.5544, 0.25, 0.9048]]}}, "notes_on_the_results": {"notes": ["The relaxed crystal is itself among the listed phases, one from Alexandria.", "No moments survive from a start with parallel spins.", "Its electrons could fill whole bands, but these overlap the next by at least 1.75 eV."]}, "run_times": {"relaxation_and_ground_state": ["The learned potential PET-MAD, first guess at the structure, which DFT may not use (20 atoms): 11 s on 4 vCPUs (Intel Xeon).", "Our DFT code, r²SCAN single point (20 atoms, 24 k-points, spin-polarised): 38 s on 4 vCPUs (Intel Xeon).", "Our DFT code, r²SCAN single point, 3 runs (20 atoms): from 6 s (96 k-points, light settings) to 18 s (96 k-points, spin-polarised, light settings) on 16 vCPUs (Intel Xeon), summing to 40 s.", "Our DFT code, r²SCAN relaxation, 2 runs (20 atoms, 5 steps): 14 s (100 k-points) and 32 s (240 k-points) on 16 vCPUs (Intel Xeon).", "Our DFT code, r²SCAN single point with band energies (20 atoms, 120 k-points, bands at 191 k-points): 21 s on 16 vCPUs (Intel Xeon).", "Our DFT code, r²SCAN single point with density of states (20 atoms, 50 k-points, 400-point k-mesh for the density of states): 17 s on 16 vCPUs (Intel Xeon).", "Our DFT code, r²SCAN+SOC single point with density of states (20 atoms, 50 k-points, 400-point k-mesh for the density of states): 55 s on 16 vCPUs (Intel Xeon).", "Together these used 51 vCPU-minutes."]}}